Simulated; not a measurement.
{"material": "amorphous SiO₂/largely crystalline HfO₂ with an oxide layer of 75% Sc and 25% Gd", "family": "dipole layers between amorphous silica and largely crystalline hafnia", "design": {"dopant": "Sc", "codopant": "Gd", "share": 25}, "added_cations_1e14_per_cm2": {"Gd": 1.81, "Sc": 5.44}, "method": "Learned potentials made this structure. NEP89 quenched the two films, and PET-MAD relaxed them, and then, with every mass set to 25 u, melted the middle of the stack at 5000 K, held it at 3200 K for 4.5 ps, cooled it to 1400 K in 9 ps and then to 100 K, and relaxed it. r²SCAN in VASP at 420 eV (PAW, Γ point, dipole correction) then relaxed it for up to 12 steps, towards 0.12 eV/Å. Atoms tagged 0 stayed where the potentials put them, and those tagged 2 moved as one body. A threshold shift is the vacuum step of a blank, which is the same stack with a layer of HfO₂, less this stack's. The learned potential is poor for open 4f shells, so it melted Y in place of Gd, and only the DFT relaxation tells the two apart. There Gd is trivalent, with its 4f electrons held in the core, so their levels are left out of the gap. Our DFT code has no PAW file of Eu, Gd or Yb with 4f in the core, so VASP calculated these cells. The undoped ones are our DFT code's.", "check_against_measurements": "This method missed its check: for six elements, differences between mean shifts were 0.32 V off, where 0.25 was allowed and predicting no change gives 0.44. That supports a large change's direction, and not its size. The other quantities are unchecked. Measured with Gd alone, in other stacks: about −0.35 V from a cap of unknown dose, though +0.11 V without the gate's silicon overlayer (Caraveo-Frescas et al., Applied Physics Letters, 2012). Measured with Sc alone, in other stacks: −0.05 V for a whole film of its oxide, with fixed charge taken out (Adachi et al., ECS Transactions 11(4), 157, 2007).", "limits": "There is no silicon channel, gate metal or fixed charge, and the layer was put at the interface by hand. The potentials have no explicit long-range electrostatics. PET-MAD's energies favour large dipoles more than r²SCAN's do, so it probably exaggerates differences between layers. The slab's free faces can set its gap. The melt's height is fixed by an assumed volume for each oxide, which the added thickness mostly repeats.", "note": "This is one small glass. Its step scatters from glass to glass by 0.6 to 1.2 V, depending on the layer, so only the mean of many is a prediction. A state's shares are of its weight inside VASP's PAW spheres, and another division would give other shares.", "zero_of_the_shifts": "The blank only adds HfO₂ to HfO₂, which should shift nothing, yet its vacuum step lies 0.26 ± 0.05 V from that of the stack with no layer, for an unknown cause. So the zero of these shifts is unsure by about that much, and those from the blank were mostly more negative than the measured ones.", "threshold_shift_of_all_cells_V": {"mean": -0.302, "standard_error": 0.073, "cells": 128, "mean_from_the_stack_with_no_layer": -0.037}, "r2SCAN": {"vacuum_step_hafnia_less_silica_eV": -2.34, "slab_gap_eV": 3.582, "highest_filled_state_shares": {"Si": 0.0, "O": 0.95, "Hf": 0.03, "Sc": 0.02, "Gd": 0.0}, "lowest_empty_state_shares": {"Si": 0.0, "O": 0.18, "Hf": 0.78, "Sc": 0.01, "Gd": 0.04}, "threshold_shift_V": 0.922, "largest_force_left_eV_per_angstrom": 0.1, "dopants": {"Gd": {"effective_coordination_number": 5.35, "oxygen_bond_angstrom": 2.27, "share_of_its_oxygens_on_Si": 0.27, "share_of_its_oxygens_on_Hf": 0.73}, "Sc": {"effective_coordination_number": 4.73, "oxygen_bond_angstrom": 2.071, "share_of_its_oxygens_on_Si": 0.58, "share_of_its_oxygens_on_Hf": 0.58}}, "Si_O_Si_bridges": 40, "oxygens_on_one_Si": 16, "O_O_bonds": 0}, "structure_from_the_learned_potentials": {"cell_angstrom": [10.5, 10.5, 29.0], "elements": "Si O O Si Si Si Si O O Si Si O Si O O O O O O Si O O Si O O O O Si O Si O Si O O O O O O Si O O O Si O Si O Si Si O Si O Si Si O O Si O O O O O O O Si O Si O O O O O O O O O Hf Hf Hf O O O Hf O Hf O Hf O Hf Hf Hf O O O Hf O O Hf Hf O O Hf Hf O O O Hf O O Hf O O Hf O O O O O Hf Hf O O Hf O O Hf O O Hf Hf O O O O O O O O O O O Hf O O O O Sc O O O O Sc O Gd O O Sc Sc Sc Gd O O Sc O O", "tags": "00011000001101010111011001100101111101110100111110001101111001001010101012121222221222212211211211212121112211121121212211221222211121121121112211111111111111111111", "positions_angstrom": [[0.76, 0.581, 5.99], [4.452, 4.374, 8.156], [8.65, 3.185, 6.879], [1.02, 3.479, 11.837], [9.988, 5.359, 10.291], [4.683, 7.5, 6.69], [5.706, 1.906, 6.083], [0.191, 9.733, 6.697], [2.17, 0.05, 5.338], [8.631, 1.666, 6.29], [6.12, 6.902, 10.501], [4.528, 7.229, 10.323], [9.533, 9.768, 7.839], [7.396, 8.755, 13.8], [4.379, 6.017, 6.077], [0.892, 4.824, 10.933], [1.183, 1.844, 6.915], [2.17, 10.431, 12.0], [8.898, 5.165, 11.495], [7.944, 10.276, 13.374], [5.341, 3.475, 5.818], [5.761, 10.248, 9.578], [4.626, 5.008, 12.089], [3.704, 10.429, 7.593], [3.813, 7.754, 8.045], [4.156, 1.559, 12.483], [10.176, 6.859, 9.703], [9.352, 4.511, 7.483], [2.787, 3.875, 6.179], [9.872, 3.822, 15.294], [4.206, 8.718, 5.699], [8.746, 3.796, 12.404], [10.29, 9.582, 9.264], [4.927, 3.891, 13.239], [9.515, 10.389, 13.406], [4.829, 9.371, 12.093], [7.197, 1.58, 5.54], [6.855, 8.265, 10.978], [3.232, 4.389, 9.268], [6.036, 5.712, 11.604], [8.646, 0.603, 7.532], [1.674, 4.01, 13.236], [1.56, 3.396, 7.127], [2.054, 3.38, 8.672], [3.183, 7.295, 9.419], [8.941, 4.132, 13.987], [0.363, 8.307, 10.131], [3.037, 1.126, 11.355], [1.987, 8.25, 9.877], [7.62, 7.162, 7.838], [9.89, 1.242, 5.297], [4.726, 0.668, 8.623], [6.063, 9.68, 11.1], [1.977, 2.365, 11.246], [8.622, 8.436, 7.835], [7.268, 7.875, 15.156], [6.989, 6.528, 9.2], [3.741, 1.167, 9.851], [4.746, 1.669, 15.427], [9.582, 4.357, 9.079], [0.354, 4.46, 6.848], [0.049, 8.482, 11.66], [4.675, 0.869, 5.363], [4.265, 4.461, 6.532], [10.038, 2.866, 12.019], [3.661, 10.243, 5.968], [2.544, 5.844, 9.179], [8.454, 5.859, 7.254], [7.382, 3.017, 12.168], [5.608, 1.663, 7.7], [3.908, 4.296, 10.761], [6.298, 7.531, 6.951], [5.877, 4.94, 17.109], [6.542, 1.747, 23.701], [3.258, 4.737, 15.368], [5.104, 1.746, 22.175], [3.232, 8.967, 16.436], [10.359, 5.241, 22.171], [6.216, 10.494, 21.888], [8.986, 5.24, 23.639], [3.69, 7.001, 21.696], [10.354, 1.745, 22.172], [4.175, 7.336, 17.545], [5.101, 8.747, 22.181], [3.688, 10.499, 21.693], [7.689, 10.494, 23.273], [8.948, 3.485, 21.688], [3.973, 7.06, 19.565], [7.692, 6.993, 23.273], [7.692, 3.49, 23.271], [2.347, 8.428, 19.584], [2.351, 5.76, 19.328], [3.73, 8.751, 23.653], [0.886, 7.078, 19.033], [4.98, 5.314, 20.032], [8.942, 6.995, 21.688], [3.952, 1.664, 17.286], [8.858, 9.286, 17.916], [1.29, 8.746, 23.7], [1.374, 7.59, 17.14], [2.439, 6.995, 23.278], [4.557, 5.993, 16.06], [6.225, 3.494, 21.88], [1.853, 9.988, 15.186], [2.385, 0.054, 17.74], [0.766, 0.74, 16.279], [0.975, 3.493, 21.88], [6.547, 5.242, 23.701], [5.834, 3.604, 18.918], [7.189, 0.818, 14.41], [3.826, 3.237, 18.547], [2.441, 3.493, 23.274], [1.241, 1.716, 20.017], [5.602, 1.71, 20.05], [0.968, 6.995, 21.887], [7.581, 8.472, 19.383], [0.966, 10.496, 21.887], [8.366, 6.637, 19.762], [2.437, 10.496, 23.277], [8.982, 8.745, 23.643], [3.262, 7.412, 15.067], [10.411, 7.283, 15.757], [3.732, 1.746, 23.649], [3.697, 3.492, 21.692], [6.123, 10.33, 19.4], [6.217, 6.996, 21.889], [1.295, 5.243, 23.7], [10.353, 8.746, 22.173], [5.108, 5.243, 22.176], [7.209, 8.846, 16.452], [9.314, 7.006, 17.952], [10.33, 8.753, 19.854], [8.938, 10.496, 21.686], [8.885, 3.863, 16.588], [5.068, 8.714, 20.091], [6.542, 8.744, 23.703], [10.456, 2.296, 15.286], [4.88, 10.32, 17.782], [1.289, 1.749, 23.702], [5.916, 6.97, 14.868], [1.297, 10.318, 19.473], [7.546, 0.262, 18.058], [3.736, 5.244, 23.645], [8.982, 1.74, 23.646], [0.819, 7.519, 14.07], [0.78, 9.501, 13.089], [10.349, 0.243, 18.113], [7.091, 0.166, 11.974], [8.392, 6.737, 15.455], [7.501, 5.012, 19.063], [6.013, 2.06, 13.098], [2.266, 2.139, 16.308], [2.255, 3.632, 19.911], [3.725, 6.195, 12.805], [10.214, 5.642, 20.024], [6.304, 0.333, 16.195], [2.071, 5.862, 14.061], [4.623, 8.2, 13.641], [3.172, 2.746, 14.308], [9.845, 9.213, 16.125], [4.754, 9.471, 15.266], [7.867, 5.349, 17.019], [5.989, 2.255, 17.515], [0.348, 5.18, 15.455]]}, "structure_after_r2SCAN": {"cell_angstrom": [10.5, 10.5, 29.0], "elements": "Si O O Si Si Si Si O O Si Si O Si O O O O O O Si O O Si O O O O Si O Si O Si O O O O O O Si O O O Si O Si O Si Si O Si O Si Si O O Si O O O O O O O Si O Si O O O O O O O O O Hf Hf Hf O O O Hf O Hf O Hf O Hf Hf Hf O O O Hf O O Hf Hf O O Hf Hf O O O Hf O O Hf O O Hf O O O O O Hf Hf O O Hf O O Hf O O Hf Hf O O O O O O O O O O O Hf O O O O Sc O O O O Sc O Gd O O Sc Sc Sc Gd O O Sc O O", "tags": "00011000001101010111011001100101111101110100111110001101111001001010101012121222221222212211211211212121112211121121212211221222211121121121112211111111111111111111", "positions_angstrom": [[0.76, 0.581, 5.99], [4.452, 4.374, 8.156], [8.65, 3.185, 6.879], [0.938, 3.584, 11.82], [9.981, 5.432, 10.225], [4.683, 7.5, 6.69], [5.706, 1.906, 6.083], [0.191, 9.733, 6.697], [2.17, 0.05, 5.338], [8.631, 1.666, 6.29], [6.122, 6.987, 10.512], [4.524, 7.3, 10.329], [9.533, 9.768, 7.839], [7.391, 8.983, 13.732], [4.379, 6.017, 6.077], [0.882, 4.882, 10.86], [1.183, 1.844, 6.915], [2.191, 10.46, 11.949], [8.885, 5.321, 11.431], [7.921, 10.494, 13.297], [5.341, 3.475, 5.818], [5.778, 10.269, 9.527], [4.563, 5.156, 12.066], [3.704, 10.429, 7.593], [3.813, 7.754, 8.045], [4.158, 1.645, 12.458], [10.19, 6.918, 9.632], [9.352, 4.511, 7.483], [2.787, 3.875, 6.179], [9.747, 4.085, 15.236], [4.206, 8.718, 5.699], [8.668, 3.963, 12.331], [10.298, 9.635, 9.259], [4.837, 4.058, 13.242], [9.492, 10.635, 13.335], [4.822, 9.542, 12.0], [7.197, 1.58, 5.54], [6.86, 8.346, 10.993], [3.223, 4.416, 9.253], [6.003, 5.826, 11.642], [8.646, 0.603, 7.532], [1.472, 4.214, 13.23], [1.56, 3.396, 7.127], [2.054, 3.38, 8.672], [3.178, 7.325, 9.417], [8.829, 4.337, 13.912], [0.36, 8.353, 10.108], [3.048, 1.183, 11.346], [1.988, 8.279, 9.896], [7.62, 7.162, 7.838], [9.89, 1.242, 5.297], [4.726, 0.668, 8.623], [6.1, 9.78, 11.056], [1.973, 2.44, 11.414], [8.622, 8.436, 7.835], [7.141, 8.122, 15.067], [6.99, 6.578, 9.223], [3.737, 1.217, 9.845], [4.656, 1.9, 15.356], [9.582, 4.357, 9.079], [0.354, 4.46, 6.848], [0.007, 8.536, 11.631], [4.675, 0.869, 5.363], [4.265, 4.461, 6.532], [9.947, 2.991, 11.975], [3.661, 10.243, 5.968], [2.544, 5.874, 9.159], [8.454, 5.859, 7.254], [7.301, 3.202, 12.066], [5.608, 1.663, 7.7], [3.883, 4.372, 10.764], [6.298, 7.531, 6.951], [5.719, 5.266, 17.022], [6.38, 2.14, 23.548], [3.14, 4.971, 15.294], [4.942, 2.139, 22.022], [3.086, 9.245, 16.304], [10.198, 5.634, 22.018], [6.055, 10.888, 21.735], [8.825, 5.633, 23.486], [3.529, 7.394, 21.543], [10.192, 2.138, 22.019], [4.043, 7.658, 17.423], [4.94, 9.14, 22.028], [3.527, 10.892, 21.54], [7.528, 10.887, 23.12], [8.787, 3.878, 21.535], [3.821, 7.454, 19.428], [7.53, 7.386, 23.12], [7.531, 3.883, 23.118], [2.195, 8.802, 19.482], [2.217, 6.17, 19.169], [3.569, 9.144, 23.5], [0.743, 7.458, 18.943], [4.818, 5.718, 19.901], [8.781, 7.388, 21.536], [3.844, 1.981, 17.197], [8.693, 9.618, 17.782], [1.128, 9.139, 23.547], [1.242, 7.91, 17.053], [2.278, 7.388, 23.125], [4.397, 6.276, 15.955], [6.064, 3.887, 21.727], [1.732, 10.253, 15.062], [2.236, 0.34, 17.624], [0.647, 0.997, 16.163], [0.814, 3.886, 21.727], [6.386, 5.635, 23.548], [5.652, 3.972, 18.809], [7.144, 1.03, 14.325], [3.668, 3.573, 18.439], [2.28, 3.886, 23.121], [0.998, 2.07, 19.878], [5.434, 2.066, 19.927], [0.807, 7.388, 21.734], [7.439, 8.834, 19.269], [0.805, 10.889, 21.734], [8.218, 7.003, 19.625], [2.276, 10.89, 23.124], [8.821, 9.138, 23.491], [3.11, 7.652, 14.98], [10.268, 7.551, 15.705], [3.571, 2.139, 23.496], [3.536, 3.885, 21.539], [5.992, 10.693, 19.282], [6.056, 7.389, 21.737], [1.134, 5.636, 23.547], [10.192, 9.139, 22.02], [4.947, 5.636, 22.024], [7.068, 9.1, 16.363], [9.187, 7.356, 17.86], [10.18, 9.129, 19.747], [8.777, 10.889, 21.533], [8.759, 4.137, 16.534], [4.921, 9.098, 19.958], [6.381, 9.138, 23.55], [10.338, 2.561, 15.231], [4.748, 10.662, 17.682], [1.128, 2.142, 23.549], [5.779, 7.234, 14.772], [1.119, 10.677, 19.334], [7.391, 0.592, 17.918], [3.574, 5.637, 23.492], [8.821, 2.133, 23.493], [0.702, 7.752, 14.049], [0.706, 9.653, 13.021], [10.195, 0.56, 17.967], [7.104, 0.314, 11.879], [8.263, 6.989, 15.393], [7.344, 5.38, 18.975], [5.96, 2.274, 13.064], [2.161, 2.383, 16.203], [2.012, 4.03, 19.716], [3.625, 6.344, 12.749], [10.078, 6.0, 19.909], [6.15, 0.583, 16.071], [1.917, 6.062, 14.002], [4.442, 8.404, 13.521], [3.04, 2.91, 14.161], [9.709, 9.476, 16.026], [4.616, 9.704, 15.152], [7.716, 5.631, 16.922], [5.84, 2.627, 17.434], [0.209, 5.448, 15.414]]}, "run_times": ["melt and quench of 2 cells with the learned potential PET-MAD, 64 runs (164 atoms): 2,049 to 6,253 s each on 4 vCPUs (AMD EPYC, Intel Xeon).", "r²SCAN relaxation in VASP, 128 runs (164 atoms): 1,185 to 4,456 s each on 16 vCPUs (AMD EPYC, Intel Xeon).", "HSE06 single point in VASP, 4 runs (164 atoms): 1,251 to 1,996 s each on 16 vCPUs (AMD EPYC, Intel Xeon)."]}